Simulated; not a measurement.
{"formula": "ScWO4", "space_group": "Cmmm", "property": "magnetic ground state among collinear orders", "method": {"name": "r²SCAN+U (U = 3 eV on W)", "program": "dft", "known_error": "On oxides and halides with a U in our tests, it told rightly whether a magnet has a net moment or is an antiferromagnet in 158 of 184, missed measured ordered moments by 0.3 μB on average, and gave an order to 10 of 11 that really have none."}, "notes": ["The moments are spins alone, and a site's is that within a sphere whose radius is about 0.4 of its atom's shortest bond. That holds only a third to three quarters of a 4d or 5d ion's spin.", "A label such as O2 counts that element's sites, in the structure's order.", "The values with spin–orbit coupling rest on a further run, with no atom moved and the spins started along c. All the others leave it out.", "The gap in r²SCAN+U may be too narrow, but a U on Mo or W can also open a gap in a crystal that is really a metal.", "The magnetic orders were compared without spin–orbit coupling, which is strong on W, and can change which is lowest.", "A U can give moments to a compound with one d electron that really has none, as it does the metal SrVO₃, and VO₂, whose ions really pair."], "caution": "Some of these results are doubtful; see the notes after them.", "structure": {"cell": {"a": 6.546, "b": 6.709, "c": 3.197}, "sites": [["Sc", "2a", 0, 0, 0], ["W", "2c", 0.5, 0, 0.5], ["O", "4h", 0.2096, 0, 0.5], ["O", "4i", 0, 0.3135, 0]], "relaxed_in": "r²SCAN+U (U = 3 eV on W)", "starting_structure": "a calculated one, made by putting other elements into a structure from the Materials Project or the Crystallography Open Database and relaxing it with the learned potential PET-OMat"}, "values": {"magnetic_order": "antiferromagnetic", "kind_of_order_is_decided_in_this_method": true, "net_moment_μB_per_formula_unit": 0.0, "site_moments_μB": {"W": [0.45, -0.45], "O2": [0.03, -0.03]}, "with_spin_orbit": {"sizes_of_spin_moments_μB": {"W": 0.44}}, "without_it_on_the_same_k_points": {"sizes_of_spin_moments_μB": {"W": 0.45}}, "list_of_orders": [{"order": "the ground state's order (spins opposed in none of the W–W pairs at 3.20 Å, half at 4.69 Å, none at 6.55 Å and all at 6.71 Å)", "energy_meV_per_magnetic_atom": -1.9}, {"order": "spins opposed in none of the W–W pairs at 3.20 Å, half at 4.69 Å, all at 6.55 Å and all at 6.71 Å", "energy_meV_per_magnetic_atom": -1.8}, {"order": "spins opposed in none of the W–W pairs at 3.20 Å, 3/4 at 4.69 Å, half at 6.55 Å and half at 6.71 Å", "energy_meV_per_magnetic_atom": -1.0}, {"order": "spins opposed in none of the W–W pairs at 3.20 Å, all at 4.69 Å, none at 6.55 Å and none at 6.71 Å", "energy_meV_per_magnetic_atom": -0.3}, {"order": "parallel spins", "energy_meV_per_magnetic_atom": 0}, {"order": "spins opposed in all of the W–W pairs at 3.20 Å, half at 4.69 Å, all at 6.55 Å and all at 6.71 Å", "energy_meV_per_magnetic_atom": 21}]}, "ground_state": {"method": "r²SCAN+U", "program": "dft", "energy_above_hull_meV_per_atom": 0}, "notes_on_the_results": {"notes": ["By their coarse meshes of k-points, the list's energies can be several meV off.", "Spins are parallel out to 3.20 Å, and opposed in half of the W–W pairs at 4.69 Å and in half at 5.67 Å. The spins form (010) layers 3.4 Å apart, two up and two down.", "This is the lowest state found from 12 collinear starts. The list's distances and energies, per W, are from rougher runs with fewer k-points, on the structure relaxed from parallel spins. With the full k-points, and relaxed only where that promised a gain, this state lies 1.8 meV per W below parallel spins. Relaxing this order promised next to no gain, so its structure is the one to which the parallel start relaxed. The list leaves out further states, from −0.2 up.", "The electrons with a U may settle in several states, and this is the lowest that a search found in this cell. A run that starts from free atoms' orbitals, with high parallel spins, ends instead in a metal. Before DFT's relaxation, which may have begun from a structure that a learned potential had relaxed, that lies 34 meV per atom above the lowest state that a search of the orbitals finds.", "A U works against bonds between atoms of Mo or W, and favours moments in their place: in our tests with r²SCAN, it removed the pairs of MoO₂'s measured structure, and took the real La₂Mo₂O₇ from 9 to 67 meV per atom above the hull. Here such atoms have moments and lie near enough to bond, so those moments, the structure and any gap may be false, and the crystal may seem more stable than it is."]}}